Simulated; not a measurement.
{"formula": "NaVTeO5", "space_group": "P2_1/c", "property": "relaxed structure and formation energy", "method": {"name": "r²SCAN", "program": "dft", "known_error": "On oxides and halides in our tests, it missed measured formation enthalpies by 0.07 eV per atom and volumes by 1% on average. Its competing phases and elements may have used any of our builds. Put on one zero, their energies agreed within 0.13 meV per atom in nine of ten, but about one magnetic run in fifty ended in another state."}, "notes": ["The values with spin–orbit coupling rest on a further run, with no atom moved. All the others leave it out.", "The hull is built from a list of measured and predicted phases of these elements, in the same method. Most of those were relaxed by a learned potential and then loosely by DFT, which in a few left the potential's cell as it was.", "In our tests the cohesive energies of 22 transition metals missed by 0.4 eV per atom on average, and a compound carries its elements' errors in proportion.", "A label such as O1 counts that element's sites, in the structure's order.", "The formation energy is relative to bcc Na, bcc V, trigonal Te and O₂ molecules.", "Our list of phases has no other structure of this formula, so none was compared.", "In a chromate or an alkali metal's vanadate, the gap in r²SCAN can be too wide, as four were by 15 to 23% in our tests."], "structure": {"cell": {"a": 5.823, "b": 11.458, "c": 6.817, "beta": 103.19}, "sites": [["Na", "4e", 0.1758, 0.2143, 0.1804], ["V", "4e", 0.3289, 0.6228, 0.5878], ["Te", "4e", 0.2409, 0.5617, 0.0956], ["O", "4e", 0.124, 0.0913, 0.5198], ["O", "4e", 0.1405, 0.71, 0.6661], ["O", "4e", 0.1653, 0.5561, 0.3561], ["O", "4e", 0.4362, 0.5154, 0.7735], ["O", "4e", 0.4527, 0.2004, 0.9579]], "relaxed_in": "r²SCAN", "before_relaxation": {"source": "a measured one from the Crystallography Open Database", "space_group": "P2_1/c", "cell": {"a": 5.884, "b": 11.376, "c": 6.819, "beta": 103.07}, "sites": [["Na", "4e", 0.1805, 0.2067, 0.1845], ["V", "4e", 0.3268, 0.6206, 0.5888], ["Te", "4e", 0.242, 0.5592, 0.0962], ["O", "4e", 0.125, 0.0927, 0.5182], ["O", "4e", 0.1399, 0.7052, 0.6701], ["O", "4e", 0.1655, 0.5542, 0.3543], ["O", "4e", 0.4374, 0.5118, 0.7754], ["O", "4e", 0.4608, 0.2021, 0.956]]}}, "values": {"formation_energy_eV_per_atom": -1.969, "energy_above_hull_meV_per_atom": 0, "cohesive_energy_eV_per_atom": 4.75, "band_gap_eV": 3.31, "gap_is_direct": true, "least_direct_gap_eV": 3.31, "density_g_per_cm3": 4.22, "volume_Å3_per_atom": 13.84, "magnetic_order": "none", "formation_energy_with_spin_orbit_eV_per_atom": -1.962, "band_gap_with_spin_orbit_eV": 3.31, "least_direct_gap_with_spin_orbit_eV": 3.31, "dimensions_of_bonding": 3, "is_polar": false, "nearest_neighbours_Å": {"V–O": 1.64, "Te–O": 1.91, "Na–O": 2.4}, "neighbours": {"Na": "8 O at 2.40 to 3.03 Å", "V": "4 O at 1.64 to 1.82 Å [VO₄ tetrahedron, uneven bonds]", "Te": "4 O at 1.91 to 2.12 Å", "O1": "2 Te at 1.91 and 2.12 Å (103° apart) and 2 Na at 2.47 and 2.78 Å", "O2 and O5": "1 V at 1.64 to 1.66 Å and 2 Na at 2.40 to 2.64 Å", "O3": "1 V at 1.82 Å, 1 Te at 1.93 Å (V–O–Te 127°) and 1 Na at 2.66 Å", "O4": "1 V at 1.77 Å, 1 Te at 2.08 Å (V–O–Te 137°) and 1 Na at 3.03 Å"}, "shortest_distances_of_other_pairs_Å": {"Na–V": 3.26, "Na–Na": 3.5, "V–V": 3.8}, "lowest_mixture_of_other_formulas": [{"formula": "NaVO3", "space_group": "C2/c", "share_of_atoms": 0.625, "formation_energy_eV_per_atom": -2.502, "structure_is_from": "the Materials Project"}, {"formula": "TeO2", "space_group": "P4_32_12", "share_of_atoms": 0.375, "formation_energy_eV_per_atom": -1.056, "structure_is_from": "the Materials Project"}], "energy_above_that_mixture_meV_per_atom": -10}, "measured": ["Measured at an unlisted temperature: a = 5.884 Å, b = 11.376 Å, c = 6.819 Å and β = 103.07° (Rozier et al., Acta Crystallographica C, 2002; COD 2012918). The relaxed volume is 0.4% smaller. In the measured cell, the relaxed fractional coordinates put every atom within 0.10 Å of its measured place.", "Measured: volume 13.89 Å³/atom (293 K, diffraction)."], "notes_on_the_results": {"notes": ["DFT reaches this structure both by itself and after a learned potential has taken the relaxation's first steps. No distortion of lower symmetry was looked for, except any that an order of spins or orbitals brings, so the crystal may be unstable against one.", "Its formula gives only the ratio of its atoms. Judged by their distances, some form Te2O6 groups.", "Through its 8 O, Na shares faces with 2 Na, edges with 1 V and 1 Te, and corners with 4 V and 4 Te. Through its 4 O, V shares an edge with 1 Na, and corners with 4 Na and 2 Te. Through its 4 O, Te shares edges with 1 Na and 1 Te, and corners with 4 Na and 2 V.", "The relaxed crystal is itself among the listed phases, one from the Materials Project, and the Materials Project or the COD lists a sample in its space group.", "No moments survive from a start with parallel spins.", "The band gap is direct, at a point near k = (0.02, 0.06, 0.43). Here k is in the reciprocal axes of the conventional cell."]}, "run_times": {"relaxation_and_ground_state": ["The learned potential PET-OMat, first guess at the structure, which DFT may not use (32 atoms): 13 s on 4 vCPUs (AMD EPYC).", "r²SCAN single point, 3 runs (32 atoms): from 10 s (24 k-points, spin-polarised) to 15 s (108 k-points) on 16 vCPUs (AMD EPYC), summing to 37 s.", "r²SCAN single point (32 atoms, 20 k-points): 15 s on 4 vCPUs (Intel Xeon).", "r²SCAN relaxation, 2 runs (32 atoms): 15 s (20 k-points, 7 steps) and 17 s (24 k-points, 10 steps) on 16 vCPUs (AMD EPYC).", "r²SCAN single point with band energies, 3 runs (32 atoms, 24 k-points): from 12 s (bands at 26 k-points) to 23 s (bands at 82 k-points) on 16 vCPUs (AMD EPYC), summing to 49 s.", "r²SCAN+SOC single point with band energies (32 atoms, 20 k-points, bands at 16 k-points): 20 s on 16 vCPUs (AMD EPYC).", "Together these used 39 vCPU-minutes."]}}